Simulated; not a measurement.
{"formula": "Y2PtAl3", "space_group": "R-3m", "property": "orbital make-up of the electronic states", "method": {"name": "r²SCAN, with Löwdin's projections of the states", "program": "our DFT code", "known_error": "In our tests on 61 crystals, our DFT code and VASP agreed within 0.05 eV on a centre and 1 point on a share nine times in ten, but another choice of orbitals often changes a share by 10 to 60% of itself, and typically moves a centre by 0.1 eV, or by 0.3 for an early metal's d and 0.7 for a metal's p."}, "notes": ["Our DFT code projects the states on free atoms' orbitals, made orthogonal by Löwdin's method, and our own script averages over energy, so counts and shares are approximate.", "A shell's centre is the mean energy of the middle 80% of its filled states, over all its element's atoms, and its marks are the means around their 10% and 90% points. Its count includes its share of the bonds, so a formally empty shell has one too.", "Energies are from the Fermi level, and states are counted down to −12 eV, or −17 for Y 4d and Al 3p. A shell may have gaps between its marks, so its centre is a mean and needn't be a level. Weight in a distant band can pull a mark far out, and the centre too.", "Densities of states are of both spins, and are converged to about 5%, except beside narrow peaks and in dips. Those at the Fermi level are averaged over about 0.1 eV, so beside a steep edge they take in its tail.", "The rest of the states lies in shells that aren't named, such as most elements' outer s, or in no orbital, as between the atoms. Most metals' empty p shells aren't projected on, so their neighbours' counts and shares take in part of that weight.", "The d shell of Y is wide enough to take in part of the neighbours' states, so its weight in the filled states and at the Fermi level can be too high.", "These states are calculated without spin–orbit coupling, which would split Pt 5d."], "values": {"filled_shells": {"Y 4d": {"electrons_per_atom": 2.2, "centre_eV": -2.18, "lower_mark_eV": -5.7, "upper_mark_eV": -0.3}, "Pt 5d": {"electrons_per_atom": 9.0, "centre_eV": -3.81, "lower_mark_eV": -5.1, "upper_mark_eV": -2.0}, "Al 3p": {"electrons_per_atom": 2.3, "centre_eV": -3.17, "lower_mark_eV": -6.9, "upper_mark_eV": -0.7}}, "states_at_the_fermi_level_per_eV_per_atom": 0.53, "mean_states_per_eV_per_atom_in_ranges_from_the_fermi_level": {"−1.5 to 0 eV": 0.52, "−0.3 to 0 eV": 0.52, "0 to 0.3 eV": 0.71, "0 to 1.5 eV": 0.57}, "shares_at_the_fermi_level_percent": {"Y 4d": 52, "Al 3p": 25, "Pt 5d": 8, "the rest": 15}, "states_at_the_fermi_level_per_eV_per_atom_of_its_element": {"Y 4d": 0.82, "Pt 5d": 0.26, "Al 3p": 0.27}}, "structure": {"cell": {"a": 5.51, "c": 13.211}, "sites": [["Y", "6c", 0, 0, 0.3748], ["Pt", "3a", 0, 0, 0], ["Al", "9d", 0.5, 0, 0.5]], "relaxed_in": "r²SCAN", "starting_structure": "a calculated one from the Alexandria database"}, "ground_state": {"method": "r²SCAN", "program": "our DFT code", "energy_above_hull_meV_per_atom": 48, "magnetic_order": "none"}, "notes_on_the_results": {"notes": ["Within 1.5 eV of the Fermi level the density of states, per eV and atom and averaged over about 0.1 eV, is highest (0.91) at +0.30 eV. It stays above half of that from −0.42 to +0.53 eV. Within 1.5 eV of the Fermi level it is lowest (0.29) at the upper end of that range."]}, "run_times": {"this_property": ["Our DFT code, r²SCAN single point with density of states (6 atoms, 8×8×8 k-mesh, 15×15×15 k-mesh for the density of states): 11 s on 16 vCPUs (AMD EPYC)."]}}